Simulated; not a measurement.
{"series": "Liners between two crystals of ZrSi2(001)", "what_changes": "the liner, which is one sheet, a film of about 1 nm, or a few such films", "about": "These values are gathered from the members' own records, and the series may have further members that aren't given here. A pair of members is compared in the methods that have both. The methods disagree on it if two put it in opposite orders, each by more than any stated margin, and it's otherwise too close to tell if one is within that margin. Signs are counted likewise. A percentage is null where the mean size is within the margin. Agreement between methods doesn't show that they're right.", "quantities": [{"quantity": "the specific resistance at 300 K, in fΩ m²", "methods_and_checks": ["Landauer transmission at zero bias between perfect leads, by plane-wave DFT, with every method on one structure. The value is 1/G − (1/G₁ + 1/G₂)/2, where G₁ and G₂ are the ballistic conductances of the two leads alone. This method missed its lab check. On sharp joins of 27 pairs of elemental metals, the main method differed from the resistances measured in cold, mostly sputtered multilayers by a factor of 1.8 on average, with 16 too high, and several off by over threefold. A magnet counted by a quarter of the sum of its two spins' resistances. Without the 4 pairs that mix most in those samples the mean factor was 1.6. Where two pairs' measurements differ by over 75%, it ordered them rightly 83% of the time. Through a layer of h-BN it was many orders of magnitude under the one measurement, whose transferred sheet may not have been in clean contact. We found no usable measurement for a conducting liner, a residue or a compound's join."], "members": [{"member": "4 atomic planes of Ru(0001)", "note": "4:17:4 cells of ZrSi2:Ru:ZrSi2, with their closest rows 10° apart and strains of up to 2.5%. In r²SCAN, PBEsol and LAK: a crystal's potential in the slab strays from its bulk's by over 0.15 eV somewhere, so the slab may be too short.", "r²SCAN": 5.5, "PBEsol": 5.43, "LAK": 5.48}, {"member": "7 atomic planes of N-terminated TiN(111)", "note": "4:15:4 cells of ZrSi2:TiN:ZrSi2, with their closest rows of metal or Si atoms 5° apart and strains of up to 3.8%. In r²SCAN, PBEsol and LAK: a crystal's potential in the slab strays from its bulk's by over 0.15 eV somewhere, so the slab may be too short. Other forms, in r²SCAN: 8.35 (0.02 J/m² higher).", "r²SCAN": 8.38, "PBEsol": 7.98, "LAK": 8.52}], "agreement": {"margin": 0.02, "all methods": {"on_each_member's_sign": {"agree": 2, "disagree": 0}, "on_each_pair's_order": {"agree": 1, "disagree": 0}}, "PBEsol against r²SCAN": {"on_each_member's_sign": {"agree": 2, "disagree": 0}, "on_each_pair's_order": {"agree": 1, "disagree": 0}, "mean_difference": -0.235, "mean_absolute_difference_as_percent_of_the_mean_size": 3.4, "mean_absolute_difference_in_changes_between_members_as_percent_of_their_mean_size": 11.5}, "LAK against r²SCAN": {"on_each_member's_sign": {"agree": 2, "disagree": 0}, "on_each_pair's_order": {"agree": 1, "disagree": 0}, "mean_difference": 0.06, "mean_absolute_difference_as_percent_of_the_mean_size": 1.2, "mean_absolute_difference_in_changes_between_members_as_percent_of_their_mean_size": 5.6}}}, {"quantity": "the work of adhesion (the least, where several interfaces were parted), in J/m²", "methods_and_checks": ["Plane-wave DFT, at 0 K, with the other methods as single points. Works of adhesion missed our lab check, on 12 similar pairs, nearly all with Cu. Clean cells at 0 K differed from the measurements, most of which were made hot, by 99% of their size on average (10 too high)."], "members": [{"member": "4 atomic planes of Ru(0001)", "note": "4:17:4 cells of ZrSi2:Ru:ZrSi2, with their closest rows 10° apart and strains of up to 2.5%.", "r²SCAN": 3.59, "PBEsol": 3.86, "RPBE": 3.01}, {"member": "7 atomic planes of N-terminated TiN(111)", "note": "4:15:4 cells of ZrSi2:TiN:ZrSi2, with their closest rows of metal or Si atoms 5° apart and strains of up to 3.8%.", "r²SCAN": 2.76, "PBEsol": 3.46, "RPBE": 2.15}], "agreement": {"margin": 0.05, "all methods": {"on_each_member's_sign": {"agree": 2, "disagree": 0}, "on_each_pair's_order": {"agree": 1, "disagree": 0}}, "PBEsol against r²SCAN": {"on_each_member's_sign": {"agree": 2, "disagree": 0}, "on_each_pair's_order": {"agree": 1, "disagree": 0}, "mean_difference": 0.485, "mean_absolute_difference_as_percent_of_the_mean_size": 15.3, "mean_absolute_difference_in_changes_between_members_as_percent_of_their_mean_size": 51.8}, "RPBE against r²SCAN": {"on_each_member's_sign": {"agree": 2, "disagree": 0}, "on_each_pair's_order": {"agree": 1, "disagree": 0}, "mean_difference": -0.595, "mean_absolute_difference_as_percent_of_the_mean_size": 18.7, "mean_absolute_difference_in_changes_between_members_as_percent_of_their_mean_size": 3.6}}}]}